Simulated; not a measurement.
{"title": "the first reaction of Cl₂ near the Ge–Si back bond of (*Si)GeCl₃, on Si(111), with one H on each top Si atom", "sort": "an etchant's first reaction at a bond", "process": "chemical etching, by neutral molecules or atoms in a vacuum, with no ions, light or solvent", "equation": "the surface + Cl₂(g) → Cl (on a further Si41) + Cl (on a further Si48), with the surface's Si35–Si41 and Si39–Si48 parted, and Si39–H65 formed", "notation": "A star marks an atom that is bound to the rest of the solid, a dot a dangling bond, and (g) one molecule or atom in the gas.", "surface": "Si(111), with one H on each top Si atom. In place of one H, a further Ge atom with Cl, Cl and Cl was bound to the surface.", "molecules": ["Cl₂, chlorine"], "method": {"slab": "The slab was cut from the bulk crystal, with 3 bilayers and an H-capped back. The lowest bilayer and its H are held. For this record DFT relaxed all but the 27 held atoms of the slab's 75 (GeSi₅₄H₁₇Cl₃), in a periodic cell of 11.53 by 11.53 Å at 120° (1.15 nm²) that is 30 Å high.", "dft": "Plane-wave PAW DFT, with a cutoff of 510 eV (around which the plane waves fade out), a 2×2 mesh of k-points shifted from Γ by 0.5 and 0.5 of a step, Gaussian smearing of 0.01 eV and a dipole correction. Each gas is one molecule in a box, at the same cutoff. Structures were converged on r²SCAN+rVV10's own forces, to 0.03 eV/Å unless a doubt says otherwise, by our optimiser, in which a learned potential only chooses the next point. Each energy is then a single point with a search for lower electronic states, magnetic ones included. The values in HSE06-D3(BJ), rev-vdW-DF2 and RPBE are such single points on r²SCAN+rVV10's structures, and not those methods' own minima or saddles. RPBE has no dispersion term, so can put a state that dispersion binds, as it does a large adsorbed molecule, far too high.", "search": "Paths were searched with the potential PET-MAD (PET-MAD-S 1.6, learned from r²SCAN without spin), with D3(BJ) added. From 3 choices of reacting atoms it relaxed 99 poses with the bonds half made, tried to climb from 12 of them to saddles, and drove the bonds from 10 other starts, and found 11 paths, repeats included. The choices were of these sorts: end on; side on. 5 of the lowest paths were then tried in DFT. The record gives one that runs downhill from the gas if there is one, and otherwise the lowest, preferring those without side reactions. Each saddle has a negative curvature in DFT, and was followed down on both sides. A lower path, or another reaction altogether, may exist. Any barrier between the gas and the path's start wasn't searched for in DFT. Beside those counts, a second search from 28 new starts, with another learned potential, offered DFT two further paths. Paths that begin after some other reaction were refused.", "zero_point_terms": "They are harmonic, from the vibrations of 12 atoms at and around the reacting bonds, with all the others held.", "warnings": "The optimiser's points go through the program's interface for dynamics, which can warn of a trajectory's energy whenever the search jumps to an unrelated structure. A real change of electronic state at a given structure shows against its single point, and is then listed as a doubt."}, "known_errors": ["Where 17 saddles from the same search were set against experiments, mostly for small molecules on silicon and metals, r²SCAN+rVV10's energy from the gas was off by 0.38 eV on average (70% of their mean size), and too low in 16. Against seven measured activation energies of eliminations from silanes, halodisilanes and germanes in the gas, r²SCAN+rVV10 with zero-point terms was off by 0.18 eV on average (8%), and missed our mark on the changes between like reactions (0.28 eV off, or about 100% of their mean size). On those molecules ωB97M-V (7%) and CCSD(T) (5%) met our marks. The highest step of one atom's removal didn't predict the measured activation energies of eight whole etches of Si and SiO₂, and missed our mark. Three of those, all by halogens or their atoms, had a stage for which no path to a stable product was found, and the other five were off by 0.8 eV on average (about 80%).", "In a random 44 steps with a whole barrier, a harder search from another seed moved that by a mean 0.04 eV (3%), and lowered no highest saddle by over 0.05 eV, but in two it found only a barrier 0.3 or 0.5 eV (5 or 48%) higher. Of eight with a partial or stray path, it lowered one by 1.05 eV (75% of those barriers' mean). Of 11 with no barrier, it gave a saddle in one. ", "Energies are electronic ones, extrapolated to no smearing, with no zero-point, thermal or entropy terms and no spin–orbit coupling. They hold for this slab and coverage, and the slab's size wasn't varied for this case.", "Only this bond was searched, so the etchant may react more easily at another. "], "doubts": ["Some of these results are doubtful; see the notes after them."], "reacting_bonds": {"mechanism_searched": "A search for the cleavage of just this bond found no path from the whole etchant and surface. So this one asked only for one Cl–Cl bond's parting beside it, and the equation tells what followed.", "how_the_search_began": "end on", "bonds_to_break": ["Cl76–Cl77"], "pairs_that_the_search_drew_together": ["Si46–Cl76"]}, "outcome": "One saddle was found on the path.", "values": [{"quantity": "barrier", "definition": "The energy of the saddle less that of the path's start.", "eV": {"r²SCAN+rVV10": 0.65, "HSE06-D3(BJ)": 0.95, "rev-vdW-DF2": 0.54, "RPBE": 0.7}, "agreement": "The slab's 3 methods with dispersion span 0.41 eV, or 63% of r²SCAN+rVV10's value.", "zero_point_term_to_add_eV": {"r²SCAN+rVV10": -0.05}}, {"quantity": "saddle's energy from the gas", "definition": "The energy of the saddle less that of the reactants apart. It's negative where the saddle lies below the gas's level.", "eV": {"r²SCAN+rVV10": 0.38, "HSE06-D3(BJ)": 0.66, "rev-vdW-DF2": 0.27, "RPBE": 0.97}, "agreement": "The slab's 3 methods with dispersion agree on the sign, and span 0.39 eV, or 103% of r²SCAN+rVV10's value. RPBE, without dispersion, has the same sign as r²SCAN+rVV10.", "zero_point_term_to_add_eV": {"r²SCAN+rVV10": -0.04}}, {"quantity": "reverse barrier", "definition": "The energy of the saddle less that of the path's end.", "eV": {"r²SCAN+rVV10": 1.21, "HSE06-D3(BJ)": 1.46, "rev-vdW-DF2": 1.06, "RPBE": 1.08}, "agreement": "The slab's 3 methods with dispersion span 0.40 eV, or 33% of r²SCAN+rVV10's value.", "zero_point_term_to_add_eV": {"r²SCAN+rVV10": -0.03}}, {"quantity": "largest rise", "definition": "Each method's own largest rise from one state to a later one, between the reactants and the products, among the states that it calculated. In r²SCAN+rVV10 it's from the path's start to the saddle.", "eV": {"r²SCAN+rVV10": 0.65, "HSE06-D3(BJ)": 0.95, "rev-vdW-DF2": 0.54, "RPBE": 0.97}, "agreement": "The slab's 3 methods with dispersion span 0.41 eV, or 63% of r²SCAN+rVV10's value.", "zero_point_term_to_add_eV": {"r²SCAN+rVV10": -0.05}}, {"quantity": "adsorption energy", "definition": "The energy of the path's start less that of the reactants apart. It's negative where the gas binds, before it reacts. Only places near the reacting sites were searched.", "eV": {"r²SCAN+rVV10": -0.27, "HSE06-D3(BJ)": -0.28, "rev-vdW-DF2": -0.27, "RPBE": 0.27}, "agreement": "The slab's 3 methods with dispersion agree on the sign, and span 0.01 eV, or 4% of r²SCAN+rVV10's value. RPBE, without dispersion, has the opposite sign to r²SCAN+rVV10.", "zero_point_term_to_add_eV": {"r²SCAN+rVV10": 0.01}}, {"quantity": "reaction energy", "definition": "The energy of the path's end less that of the reactants apart. It's negative where the step releases energy. The product is the minimum in which this path ends, and may not be the lowest.", "eV": {"r²SCAN+rVV10": -0.84, "HSE06-D3(BJ)": -0.79, "rev-vdW-DF2": -0.79, "RPBE": -0.11}, "agreement": "The slab's 3 methods with dispersion agree on the sign, and span 0.05 eV, or 6% of r²SCAN+rVV10's value. RPBE, without dispersion, has the same sign as r²SCAN+rVV10.", "zero_point_term_to_add_eV": {"r²SCAN+rVV10": -0.01}}], "rate_constants": {"about": "log₁₀ of rates in s⁻¹ over one saddle at one site, by harmonic transition-state theory. Each takes its method's energies, and r²SCAN+rVV10's quantum vibrations of the atoms that the zero-point terms cover, with those under 50 cm⁻¹ raised to that. The spread is that of the methods with dispersion. It isn't the whole error, since tunnelling, other paths, anharmonic motion and the other atoms' entropy are left out. None is given where a barrier is too low for the theory, or from a molecule that the method binds by under 3kT. They haven't been checked against measurements, and aren't rates of growth or etching.", "tables": [{"of": "From the gas over the saddle. It's for a free site and an ideal gas at 1 Torr, and holds while adsorbed molecules mostly desorb again. None is given where they would mostly fill the site.", "rates": [{"celsius": 25, "log10_per_second": {"r²SCAN+rVV10": -3.4, "HSE06-D3(BJ)": -8.2, "rev-vdW-DF2": -1.6, "RPBE": -13.4}, "spread_in_decades": 6.6}, {"celsius": 250, "log10_per_second": {"r²SCAN+rVV10": -0.5, "HSE06-D3(BJ)": -3.3, "rev-vdW-DF2": 0.5, "RPBE": -6.2}, "spread_in_decades": 3.8}, {"celsius": 600, "log10_per_second": {"r²SCAN+rVV10": 1.2, "HSE06-D3(BJ)": -0.4, "rev-vdW-DF2": 1.8, "RPBE": -2.2}, "spread_in_decades": 2.2}]}, {"of": "From the path's start over the saddle. The molecule can desorb instead, so this doesn't rank gases by how readily they react.", "rates": [{"celsius": 25, "log10_per_second": {"r²SCAN+rVV10": 2.4, "HSE06-D3(BJ)": -2.7, "rev-vdW-DF2": 4.2, "RPBE": null}, "spread_in_decades": 6.9}, {"celsius": 250, "log10_per_second": {"r²SCAN+rVV10": 6.9, "HSE06-D3(BJ)": 4.0, "rev-vdW-DF2": 8.0, "RPBE": null}, "spread_in_decades": 4.0}, {"celsius": 600, "log10_per_second": {"r²SCAN+rVV10": 9.4, "HSE06-D3(BJ)": 7.6, "rev-vdW-DF2": 10.0, "RPBE": null}, "spread_in_decades": 2.4}]}, {"of": "Backwards from the path's end over the saddle.", "rates": [{"celsius": 25, "log10_per_second": {"r²SCAN+rVV10": -7.4, "HSE06-D3(BJ)": -11.5, "rev-vdW-DF2": -4.9, "RPBE": -5.2}, "spread_in_decades": 6.6}, {"celsius": 250, "log10_per_second": {"r²SCAN+rVV10": 1.3, "HSE06-D3(BJ)": -1.0, "rev-vdW-DF2": 2.7, "RPBE": 2.6}, "spread_in_decades": 3.7}, {"celsius": 600, "log10_per_second": {"r²SCAN+rVV10": 6.0, "HSE06-D3(BJ)": 4.6, "rev-vdW-DF2": 6.8, "RPBE": 6.7}, "spread_in_decades": 2.2}]}]}, "notes": ["In HSE06-D3(BJ) the atoms' moments differ much from r²SCAN+rVV10's in the saddle."], "states": {"about": "All of these are r²SCAN+rVV10's, unless a key names another method. An atom's number is its place in the cell, and a bonded neighbour is any atom within about 1.3 times the sum of the covalent radii, which at a saddle can be a mere contact. Energies count from the surface before the step, with any arriving gas far away. An imaginary wavenumber is from DFT's curvature along a direction that the optimiser's model gave, so its size is a lower limit. Stiff vibrations are the harmonic ones above 1300 cm⁻¹, of the atoms around the reacting bonds alone. Bader's charges are left out where their basins were doubtful, and on a slab with covalent bonds between like atoms, where their signs can mislead. Löwdin's are on another scale, and are too positive by the electrons that their orbitals miss, as their mean shows. A slab's gap and edges are those of the whole thin slab at its k-points, surface states and underside included, so they aren't the material's own. Those points omit Γ, so they can overstate even the slab's gap, and serve only to compare states. Where a molecule has no bound empty level, its LUMO is a state of its box. The dipole is the whole cell's, and is positive where its positive end is on top.", "in_order": [{"state": "the surface before the step", "is": "a minimum", "stiff_vibrations_per_cm": [2179], "bonded_neighbours_Å": {"Si46": "Si43 2.35, Si45 2.35, Si37 2.35, Ge72 2.40"}, "loewdin_charges_e": {"Si46": 0.04, "mean of all atoms": 0.04}, "gap_eV": {"r²SCAN+rVV10": 1.42, "HSE06-D3(BJ)": 1.85}, "band_edges_from_the_vacuum_eV": {"r²SCAN+rVV10": {"highest_filled": -5.72, "lowest_empty": -4.3}, "HSE06-D3(BJ)": {"highest_filled": -5.97, "lowest_empty": -4.12}}, "dipole_e_Å": -0.43}, {"state": "the arriving gas", "is": "a molecule of Cl₂", "lengths_Å": {"Cl76–Cl77": 1.99}, "bonded_neighbours_Å": {"Cl76": "Cl77 1.99", "Cl77": "Cl76 1.99"}, "loewdin_charges_e": {"Cl76": 0.05, "Cl77": 0.05, "mean of all atoms": 0.05}, "homo_lumo_gap_eV": {"r²SCAN+rVV10": 3.47, "HSE06-D3(BJ)": 4.75}}, {"state": "the path's start", "is": "a minimum", "energy_eV": -0.27, "lengths_Å": {"Cl76–Cl77": 2.02, "Si46–Cl76": 5.1}, "stiff_vibrations_per_cm": [2058], "bonded_neighbours_Å": {"Si46": "Si45 2.35, Si37 2.35, Si43 2.35, Ge72 2.40", "Cl76": "Cl77 2.02", "Cl77": "Cl76 2.02"}, "loewdin_charges_e": {"Si46": 0.04, "Cl76": 0.05, "Cl77": 0.01, "mean of all atoms": 0.04}, "gap_eV": {"r²SCAN+rVV10": 1.37, "HSE06-D3(BJ)": 1.85}, "dipole_e_Å": -0.46}, {"state": "the saddle", "is": "a saddle", "energy_eV": 0.38, "lengths_Å": {"Cl76–Cl77": 2.45, "Si46–Cl76": 4.65}, "imaginary_wavenumber_per_cm": 297, "stiff_vibrations_per_cm": [2021], "bonded_neighbours_Å": {"Si46": "Si45 2.34, Si37 2.35, Si43 2.35, Ge72 2.40", "Cl76": "Si48 2.26, Cl77 2.45", "Cl77": "Cl76 2.45"}, "loewdin_charges_e": {"Si46": 0.04, "Cl76": -0.09, "Cl77": -0.33, "mean of all atoms": 0.04}, "gap_eV": {"r²SCAN+rVV10": 0.69, "HSE06-D3(BJ)": 0.97}, "dipole_e_Å": -0.95, "other_bonds_since_the_reactants": "Si48–Cl76 formed"}, {"state": "the path's end", "is": "a minimum", "energy_eV": -0.84, "lengths_Å": {"Cl76–Cl77": 4.24, "Si46–Cl76": 4.52}, "stiff_vibrations_per_cm": [2077], "bonded_neighbours_Å": {"Si46": "Si45 2.36, Si37 2.36, Si43 2.36, Ge72 2.44", "Cl76": "Si48 2.04", "Cl77": "Si41 2.16"}, "loewdin_charges_e": {"Si46": 0.04, "Cl76": -0.16, "Cl77": -0.31, "mean of all atoms": 0.04}, "gap_eV": {"r²SCAN+rVV10": 1.14, "HSE06-D3(BJ)": 1.57}, "dipole_e_Å": -0.52, "other_bonds_since_the_reactants": "Si39–H65, Si41–Cl77 and Si48–Cl76 formed, and Si35–Si41 and Si39–Si48 parted"}]}, "structures": {"about": "Positions in Å of the reacting groups and the atoms that hold them, with the vacuum along +z. The minima and saddles are r²SCAN+rVV10's. The slab is periodic in its plane, so two bonded atoms may be printed a cell apart.", "the path's start": "Si37 5.79 5.56 13.79; Si41 1.93 -1.12 13.75; Si43 1.90 5.56 13.79; Si45 3.84 2.19 13.81; Si46 3.84 4.44 14.49; Si48 5.80 1.11 14.51; Ge72 3.84 4.45 16.89; Cl76 4.33 0.22 17.31; Cl77 2.85 -0.57 18.43", "the saddle": "Si37 5.80 5.58 13.80; Si41 1.96 -1.10 13.78; Si43 1.90 5.56 13.80; Si45 3.82 2.25 13.78; Si46 3.86 4.47 14.52; Si48 5.61 1.01 14.66; Ge72 3.86 4.46 16.92; Cl76 4.64 0.38 16.60; Cl77 2.87 -0.63 17.97", "the path's end": "Si37 5.78 5.54 13.79; Si41 1.91 -1.14 14.96; Si43 1.92 5.56 13.82; Si45 3.71 2.21 13.76; Si46 3.85 4.42 14.56; Si48 5.40 0.86 14.60; Ge72 3.84 4.49 17.00; Cl76 5.66 0.82 16.62; Cl77 1.94 -1.14 17.12"}, "notes_on_the_results": {"doubts": ["By the path's end, Si35–Si41 and Si39–Si48 parted too. The search didn't ask for that, and the energies include it."]}, "run_times": ["relaxations with the learned potential PET-MAD and D3(BJ) (75 atoms): 26 s on 8 vCPUs (AMD EPYC).", "r²SCAN+rVV10 relaxation, with the learned potential PET-MAD choosing the steps, 14 runs (72 to 77 atoms): 23 to 837 s each on 16 vCPUs (AMD EPYC, Intel Xeon, Intel Xeon Platinum 8488C).", "r²SCAN+rVV10 single point, with a search for lower electronic states, 17 runs (72 to 77 atoms): 42 to 119 s each on 16 vCPUs (AMD EPYC, Intel Xeon).", "search for the step's paths with the learned potential PET-MAD and D3(BJ), 2 runs (77 atoms): 1,732 to 2,198 s each on 16 vCPUs (AMD EPYC).", "starts for a second search with the learned potential PET-MAD and D3(BJ), 2 runs (77 atoms): 123 to 149 s each on 8 vCPUs (AMD EPYC, Intel Xeon).", "searches for saddles and their ends with a learned potential, and not DFT, 2 runs (77 atoms): 17 to 142 s each on one shared H100.", "single points on a second search's paths with the learned potential PET-MAD and D3(BJ), 2 runs (77 atoms): 28 to 32 s each on 4 vCPUs (Intel Xeon).", "r²SCAN+rVV10 relaxation of a molecule in the DFT code, with the learned potential PET-MAD choosing the steps, 3 runs (2 to 5 atoms): 10 to 38 s each on 8 vCPUs (AMD EPYC, Intel Xeon).", "r²SCAN+rVV10 single point of a molecule in the DFT code, with a search for lower electronic states, 3 runs (2 to 5 atoms): 13 to 23 s each on 8 vCPUs (AMD EPYC).", "r²SCAN+rVV10 search for saddles and their ends in the DFT code, with the learned potential PET-MAD choosing the steps, 2 runs (77 atoms): 695 to 3,241 s each on 16 vCPUs (AMD EPYC, Intel Xeon).", "search for the lowest product with the learned potential PET-MAD and D3(BJ) (77 atoms): 78 s on 16 vCPUs (AMD EPYC).", "first guesses at the step's saddles with the learned potential PET-MAD and D3(BJ) (77 atoms): 246 s on 16 vCPUs (AMD EPYC).", "relaxations with a learned potential, and not DFT (72 atoms): 16 s on one shared H100.", "checks of the proposed structures with the learned potential PET-MAD and D3(BJ) (77 atoms): 21 s on 8 vCPUs (Intel Xeon).", "rev-vdW-DF2 single point of a molecule in the DFT code, with a search for lower electronic states, 2 runs (2 to 5 atoms): 9 to 12 s each on 8 vCPUs (AMD EPYC).", "RPBE single point of a molecule in the DFT code, with a search for lower electronic states, 2 runs (2 to 5 atoms): 5 to 7 s each on 8 vCPUs (AMD EPYC).", "HSE06-D3(BJ) single point of a molecule in the DFT code, with a search for lower electronic states, 2 runs (2 to 5 atoms): 9 to 16 s each on 8 vCPUs (AMD EPYC).", "ωB97M-V single point of a molecule in the DFT code, with a search for lower electronic states, 2 runs (2 to 5 atoms): 19 to 30 s each on 8 vCPUs (AMD EPYC).", "rev-vdW-DF2 single point, with a search for lower electronic states, 4 runs (72 to 77 atoms): 44 to 70 s each on 16 vCPUs (AMD EPYC, Intel Xeon).", "RPBE single point, with a search for lower electronic states, 4 runs (72 to 77 atoms): 24 to 48 s each on 16 vCPUs (AMD EPYC, Intel Xeon).", "HSE06-D3(BJ) single point, with a search for lower electronic states, 3 runs (72 to 77 atoms): 12 to 14 s each on one H200.", "ωB97M-V single point, with a search for lower electronic states, 3 runs (72 to 77 atoms): 34 to 35 s each on one H200.", "r²SCAN+rVV10 force constants by finite differences in the DFT code, 7 runs (72 to 77 atoms): 368 to 1,207 s each on 16 vCPUs (AMD EPYC, AMD EPYC 9755, Intel Xeon 6975P-C).", "r²SCAN+rVV10 force constants by finite differences in the DFT code, 2 runs (2 to 5 atoms): 23 to 77 s each on 8 vCPUs (AMD EPYC).", "HSE06-D3(BJ) single point, with a search for lower electronic states (75 atoms): 322 s on 16 vCPUs (AMD EPYC).", "rev-vdW-DF2 single points on 3 structures in the DFT code, with a search for lower electronic states (77 atoms): 410 s on 16 vCPUs (Intel Xeon).", "RPBE single points on 3 structures in the DFT code, with a search for lower electronic states (77 atoms): 149 s on 16 vCPUs (AMD EPYC).", "HSE06-D3(BJ) single points on 3 structures in the DFT code, with a search for lower electronic states (77 atoms): 1,215 s on 16 vCPUs (AMD EPYC).", "search for open lines to the bond with the learned potential PET-MAD and D3(BJ) (77 atoms): 435 s on 16 vCPUs (AMD EPYC).", "r²SCAN+rVV10 search for a direct attack in the DFT code, with the learned potential PET-MAD choosing the steps (77 atoms): 302 s on 16 vCPUs (AMD EPYC)."]}